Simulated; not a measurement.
{"formula": "Ca3Si8P14", "space_group": "P2_1/c", "property": "refractive index and optical absorption", "method": {"name": "r²SCAN by independent particles, moved to HSE06's gap, without excitons, local fields, phonons or spin–orbit coupling", "program": "dft", "known_error": "In our tests on 54 crystals with direct gaps over 1.2 eV, it missed the refractive index measured below the gap by 3% on average, while Abbe numbers were about a quarter too high, and absorption near the edge was often only half the measured."}, "notes": ["Local fields, which are strong in a molecule or a molecular ion, would lower the index most along its bonds, and can halve the birefringence.", "The onsets share the error of HSE06's gap. In our tests on 150 semiconductors to which it gave 1 to 4 eV, HSE06 missed the measured gap by 0.3 eV on average, and was up to about 1 eV too narrow in ionic ones.", "Coordinates of k are in the reciprocal axes of the conventional cell.", "The remaining notes are on the crystal's structure and ground state.", "The gap in r²SCAN is typically 20 to 30% too narrow, by our tests."], "caution": "Some of these results are doubtful; see the notes after them.", "structure": {"cell": {"a": 12.176, "b": 13.566, "c": 6.248, "beta": 90.85}, "sites": [["Ca", "2a", 0, 0, 0], ["Ca", "4e", 0.3322, 0.1542, 0.8254], ["Si", "4e", 0.0834, 0.1872, 0.4632], ["Si", "4e", 0.111, 0.6859, 0.0417], ["Si", "4e", 0.3476, 0.5467, 0.8833], ["Si", "4e", 0.3499, 0.6879, 0.3829], ["P", "4e", 0.141, 0.0537, 0.6422], ["P", "4e", 0.1458, 0.1786, 0.129], ["P", "4e", 0.1628, 0.5471, 0.8732], ["P", "4e", 0.167, 0.6736, 0.3871], ["P", "4e", 0.4088, 0.1031, 0.2876], ["P", "4e", 0.4174, 0.5535, 0.2241], ["P", "4e", 0.4244, 0.6795, 0.7165]], "relaxed_in": "r²SCAN", "starting_structure": "a calculated one from the Materials Project"}, "values": {"refractive_index_at_long_wavelengths": 3.09, "electronic_permittivity": 9.56, "refractive_index_at_589_nm": 3.58, "refractive_index_at_589_nm_by_polarisation": {"along c": 3.46, "along b": 3.6, "perpendicular to the bc plane": 3.67}, "birefringence_at_long_wavelengths": 0.098, "birefringence_at_589_nm": 0.217, "abbe_number": null, "onset_of_direct_absorption_at_1_per_μm_eV": 2.15, "onset_above_band_gap_eV": 0.63, "onset_of_direct_absorption_at_10_per_μm_eV": 2.59, "direct_absorption_at_589_nm_per_μm": 0.68, "efficiency_of_an_ideal_solar_cell_0.5_μm_thick_by_direct_absorption_percent": 13.4}, "ground_state": {"method": "r²SCAN", "program": "dft", "energy_above_hull_meV_per_atom": 0, "magnetic_order": "none"}, "notes_on_the_results": {"notes": ["Every transition is moved up by 0.42 eV, which makes the least direct gap 1.94 eV, as in HSE06. The band gap in HSE06 is 1.52 eV, and without phonons nothing is absorbed between the two.", "The transition across r²SCAN's least direct gap, at a point near k = (0, 0, 0.4), is forbidden or nearly so: its Kane energy 2|p|²/m is under 0.01 eV. The first transition at that point whose mean Kane energy is 1 eV or more lies 1.06 eV higher.", "The polarisations' onsets lie close together: their spread, from where one reaches 1 per μm to where all do, is 0.06 eV.", "Up to 9 eV, the mean ε₂, smoothed, has a peak of 17 at 5.3 eV.", "Light of 589 nm lies above the direct gap, so the index there is the real part of a complex one, which we haven't tested and which can change fast with the wavelength. The mean index rises by 0.4640 from 656 to 486 nm, for an Abbe number of 5.6, which doesn't count, since the crystal absorbs at or near those wavelengths.", "Sunlight (AM1.5G) offers 28.2 mA/cm² above the band gap of 1.52 eV, of which a film 500 nm thick on a mirror, with no reflection at its front, absorbs 12.1 by direct transitions. With only the radiative loss of a perfect absorber with that gap, a film's efficiency would be 13.4%. With so indirect a gap a real film also absorbs with a phonon's help, as silicon does, and could be far more efficient."]}, "run_times": {"this_property": ["HSE06 single point with band energies (50 atoms, 6 k-points, bands at 4 k-points): 34 s on 32 vCPUs (AMD EPYC).", "r²SCAN single point with independent-particle optics, 2 runs (50 atoms, 20 k-points): 23 s (1 k-point for the optics, 110 empty bands) and 18 min (226 empty bands) on 16 vCPUs (AMD EPYC).", "Together these used 5.2 vCPU-hours."]}}